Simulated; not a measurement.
{"formula": "MgHgTe2", "space_group": "I-42d", "property": "point defect", "of": {"defect": "interstitial H"}, "method": {"name": "r²SCAN+rVV10 supercell at one k-point, searched from several starting structures in PBEsol, corrected for its size, and set against HSE06's band edges", "program": "VASP 6.6.1, with our DFT code for the band edges and the permittivity, and pydefect 0.10.1 for the correction", "known_error": "Hydrogen's levels were 0.07 eV from measured ones on average in eight semiconductors; formation energies were 0.5 eV off for Schottky and Frenkel pairs, nearly all in halides, and a like calculation of neutral oxygen vacancies was 0.8 eV off."}, "notes": ["Charges from +1 to −1 were calculated, in a supercell of 48 atoms whose images lie 12.1 Å apart. There, at one mean-value k-point, away from Γ, VASP relaxed ten defect structures with PBEsol, and then, with r²SCAN+rVV10, the best at each charge that the defect held. A relaxation stops, often at its first step in the second functional, once it is predicted to gain under 4 meV more in the first or 8 meV in the second, and that gain is counted. One that runs out of steps may have up to 50 meV left. The size correction (after Kumagai and Oba) uses a static permittivity of 12.3 to 13.8 by axis.", "H₂ is taken as no richer than at 1000 K and 1 bar, and all else is at 0 K.", "Only its likeliest places were calculated, so a lower one may have been missed. Only the nearest neighbours are listed, so longer bonds may be left out.", "The remaining notes are on the crystal's structure and ground state.", "The gap in r²SCAN+rVV10 is typically 20 to 30% too narrow, by our tests.", "With spin–orbit coupling a gap in r²SCAN+rVV10 is usually too narrow, so it needn't be nearer the real one than the gap without."], "caution": "Some of these results are doubtful; see the notes after them.", "structure": {"cell": {"a": 6.464, "c": 13.029}, "sites": [["Mg", "4a", 0, 0, 0], ["Hg", "4b", 0, 0, 0.5], ["Te", "8d", 0.2431, 0.25, 0.125]], "relaxed_in": "r²SCAN+rVV10", "starting_structure": "a calculated one from the Alexandria database"}, "values": {"host_band_gap_eV": 1.63, "stable_charges": [1, -1], "transition_levels": [{"charges": "+1/-1", "above_valence_band_eV": 1.09, "below_conduction_band_eV": 0.54}], "formation_energy_with_fermi_level_at_valence_band_top_eV": {"+1": 0.84, "-1": 3.02}, "formation_energy_with_fermi_level_in_mid_gap_eV": 1.65, "growth_for_these_energies": {"favours_the_defect": "most", "chemical_potentials_from_elements_at_0_K_eV": {"H": -0.71}, "in_equilibrium_with": ["H₂ gas at 1000 K and 1 bar"]}}, "ground_state": {"method": "r²SCAN+rVV10", "program": "our DFT code", "energy_above_hull_meV_per_atom": 15, "magnetic_order": "none"}, "notes_on_the_results": {"notes": ["Aligned by the mean electrostatic potential, HSE06's valence-band top lies 0.24 eV below r²SCAN+rVV10's, and its conduction-band bottom 0.14 eV above r²SCAN+rVV10's, whose gap is 1.25 eV with the supercell's settings. These values leave out spin–orbit coupling, which narrows the ground state's gap by 0.24 eV. Unless it is said below, a deep level stays put while those edges move, so its depth changes by that edge's shift.", "The level (+1/−1) takes more than one electron at once (negative U), and there the charge 0 lies 0.34 eV higher with its electron self-trapped (and its self-interaction taken out).", "At a charge of +1, it has 1 Te at 1.68 Å, and one Hg atom has moved 0.7 Å away from it. At a charge of −1, it has 2 Mg at 1.87 Å, and 2 Mg atoms have moved 0.7 Å towards it.", "The following capture's numbers are only for information, and aren't settled, since one of its two states is never stable. At a charge of 0 the defect can capture a hole from the valence-band top, which frees 1.43 eV. The atoms then move, by 13.8 amu^½ Å in mass-weighted distance, and give 0.76 eV to phonons, so the emission peaks at 0.67 eV. Of that relaxation, 0.10 eV is the correction for the cell's size, mostly for the ions' polarisation beyond it. The motion and its forces are only those within the cell. By the forces that set off that motion, the phonons' mean energy is 46 meV, and so the Huang–Rhys factor is 17. That makes the band 0.44 eV wide at half its height in the cold, and 0.52 eV at 300 K. The two states' parabolas cross 0.15 eV up, which is the classical barrier to capture without light. Any error in HSE06's gap passes into these energies. This capture is at the level (+1/0), 1.43 eV above the valence-band top and 0.20 eV below the conduction-band bottom. That isn't among the levels above, since the state at a charge of 0 misses being stable by 0.34 eV where it comes nearest. In that state the electron traps itself. 32% of its orbital is on one Hg, with 40% in all on four Te and 9% on one H, up to 4.8 Å away. The Hg's 3 bonds to Te, of 2.77 Å, lengthen by 0.15 Å. The Hg moves 0.91 Å relative to those neighbours.", "With the Fermi level at the valence-band top, the formation energy is 2.27 eV at a charge of 0. By these runs that charge is never stable.", "Another form of this crystal is 3 meV per atom lower, so this one may be unstable to a distortion that this supercell can't hold."]}, "run_times": {"this_property": ["Our DFT code, r²SCAN single point, 2 runs (8 atoms): 9 s (32 k-points) and 13 s (147 k-points) on 4 vCPUs (AMD EPYC).", "Our DFT code, r²SCAN single point with band energies, 3 runs (8 atoms): from 9 s (32 k-points, bands at 3 k-points) to 14 s (75 k-points, bands at 4 k-points) on 4 vCPUs (AMD EPYC), summing to 36 s.", "Our DFT code, HSE06 single point (8 atoms, 75 k-points): 50 s on 16 vCPUs (AMD EPYC).", "Our DFT code, r²SCAN DFPT Γ-point phonons, permittivity and Born charges with their ground state (8 atoms, 75 k-points, further k-points of its own for the field's response): 32 s on 16 vCPUs (AMD EPYC).", "pydefect, finite-size charge corrections, 16 runs: 2 to 3 s each on 4 vCPUs (AMD EPYC), summing to 39 s.", "Its runs, timed or not, include those on the perfect crystal, and any on an element, but not those behind its hull of competing phases."]}}